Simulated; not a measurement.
{"formula": "CrMn4Co3", "space_group": "P4/mmm", "property": "relaxed structure and formation energy", "method": {"name": "r²SCAN", "program": "dft", "known_error": "On magnetic metals in our tests, it missed measured formation enthalpies by 0.08 eV per atom and volumes by 2% on average. Its competing phases and elements may have used any of our builds. Put on one zero, their energies agreed within 0.13 meV per atom in nine of ten, but about one magnetic run in fifty ended in another state."}, "notes": ["A learned potential took the relaxation's first steps, and DFT finished it. No distortion of lower symmetry was looked for, except any that an order of spins or orbitals brings, so the crystal may be unstable against one.", "The hull is built from a list of measured and predicted phases of these elements, in the same method. Most of those were relaxed by a learned potential and then loosely by DFT, which in a few left the potential's cell as it was.", "In our tests the cohesive energies of 22 transition metals missed by 0.4 eV per atom on average, and a compound carries its elements' errors in proportion.", "The states at the Fermi level are averaged over about 0.1 eV.", "A label such as Mn1 counts that element's sites, in the structure's order.", "Our list of phases has no other structure of this formula, so none was compared.", "r²SCAN puts the magnetic metals Cr, Fe and Co too low in energy beside many of their compounds, so one that has been made can seem unstable, most of all where that element is among its competing phases. In our tests, the formation energies of CoSb, Co₂P, Zr₂Co, HfCo₂, FeGe, FeSi and Cr₃Si lay about 0.1 to 0.2 eV per atom above measured ones, but those of Pt's alloys with Cr or Fe (CrPt₃, FePt, FePt₃ and Fe₃Pt) lay about as far below.", "r²SCAN can give a metal moments that are too large, or that the real one lacks, and can choose the wrong order.", "r²SCAN's large moments on Mn made several metals' volumes over 5% too large in our tests."], "values": {"formation_energy_eV_per_atom": -0.133, "energy_above_hull_meV_per_atom": 46, "cohesive_energy_eV_per_atom": 3.96, "band_gap_eV": 0.0, "states_at_fermi_level_per_eV_per_atom": 0.56, "unenhanced_sommerfeld_coefficient_mJ_per_K2_per_mol_of_atoms": 1.32, "density_g_per_cm3": 7.74, "volume_Å3_per_atom": 12.03, "magnetic_order": "ferrimagnetic", "kind_of_order_is_decided_in_this_method": true, "net_moment_μB_per_formula_unit": 13.1, "dimensions_of_bonding": 3, "is_polar": false, "nearest_neighbours_Å": {"Mn–Co": 2.46, "Cr–Mn": 2.57}, "neighbours": {"Cr": "8 Mn at 2.57 Å, 4 Cr at 2.90 Å and 2 Co at 2.92 Å", "Mn1": "4 Co at 2.46 Å, 4 Cr at 2.57 Å and 5 Mn (1 at 2.79 and 4 at 2.90 Å)", "Mn2": "8 Co (4 at 2.48 and 4 at 2.49 Å) and 6 Mn (2 at 2.79 and 4 at 2.90 Å)", "Co1": "8 Mn at 2.48 Å and 6 Co (2 at 2.82 and 4 at 2.90 Å)", "Co2": "8 Mn (4 at 2.46 and 4 at 2.49 Å), 5 Co (1 at 2.82 and 4 at 2.90 Å) and 1 Cr at 2.92 Å"}, "lowest_mixture_of_other_formulas": [{"formula": "Mn2Co", "space_group": "I4/mmm", "share_of_atoms": 0.625, "formation_energy_eV_per_atom": -0.227, "structure_is_from": "our own calculations"}, {"formula": "MnCo2", "space_group": "Cmmm", "share_of_atoms": 0.25, "formation_energy_eV_per_atom": -0.151, "structure_is_from": "our own calculations"}, {"formula": "Cr", "share_of_atoms": 0.125}], "energy_above_that_mixture_meV_per_atom": 46}, "structure": {"cell": {"a": 2.897, "c": 11.463}, "sites": [["Cr", "1a", 0, 0, 0], ["Mn", "2h", 0.5, 0.5, 0.1348], ["Mn", "2h", 0.5, 0.5, 0.3783], ["Co", "1b", 0, 0, 0.5], ["Co", "2g", 0, 0, 0.2543]], "relaxed_in": "r²SCAN", "before_relaxation": {"source": "a calculated one from the Alexandria database", "space_group": "P4/mmm", "cell": {"a": 2.889, "c": 11.304}, "sites": [["Cr", "1a", 0, 0, 0], ["Mn", "2h", 0.5, 0.5, 0.1251], ["Mn", "2h", 0.5, 0.5, 0.3756], ["Co", "1b", 0, 0, 0.5], ["Co", "2g", 0, 0, 0.2505]]}}, "notes_on_the_results": {"notes": ["The formation energy is relative to antiferromagnetic bcc Cr, antiferromagnetic δ-Mn (lower in r²SCAN than its usual form) and ferromagnetic fcc Co (lower in r²SCAN than its usual form).", "The relaxed crystal is itself among the listed phases, one from Alexandria."]}, "run_times": {"relaxation_and_ground_state": ["The learned potential PET-OMat, first guess at the structure, which DFT may not use (8 atoms): 8 s on 4 vCPUs (Intel Xeon).", "r²SCAN single point (8 atoms, 98 k-points, spin-polarised): 30 s on 4 vCPUs (AMD EPYC).", "r²SCAN relaxation, 3 runs (spin-polarised): from 14 s (8 atoms, 392 k-points, 6 steps) to 60 s (16 atoms, 200 k-points, 12 steps) on 16 vCPUs (AMD EPYC), summing to 1.7 min.", "r²SCAN single point, 69 runs (spin-polarised): from 12 s to 39 s (both of those: 8 atoms, 484 k-points, light settings) on 4 vCPUs (AMD EPYC), summing to 32 min.", "r²SCAN single point, 7 runs (16 atoms, spin-polarised): from 16 s (256 k-points, light settings) to 34 s (448 k-points) on 16 vCPUs (AMD EPYC), summing to 2.3 min.", "r²SCAN single point with band energies (8 atoms, 864 k-points, bands at 207 k-points, spin-polarised): 14 s on 16 vCPUs (AMD EPYC).", "Together these used 3.3 vCPU-hours."]}}